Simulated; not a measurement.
{"property": "XPS core-level shifts at a defect", "host": "wurtzite AlN", "formula": "AlN", "space_group": "P6_3mc", "defect": "Be on a site of Al next to C on a site of N", "symbol": "Be_Al–C_N(0)", "charge": 0, "series": ["Core-level shifts of Be in wurtzite AlN", "Core-level shifts of the host's atoms around a guest on a site of Al next to C on a site of N in wurtzite AlN"], "method": "Every value is calculated by DFT, and not measured, in the plane-wave PAW program VASP 6.6.1. The cell has 160 sites, on a lattice from r²SCAN in our DFT code, with one mean-value k-point, a cutoff of 410 eV and the PAW files Al_GW, Be_GW, C and N. The start is the lowest state of this charge in an earlier search of many sites, shapes and spins, in r²SCAN and HSE06. Its relaxation is in the meta-GGA r²SCAN, as a closed shell. That state's bonds, charges and core levels are used to choose at most three atoms, within 5.5 Å of the defect. On that structure, r²SCAN, the screened hybrid HSE06 and the GGA PBEsol give each one's binding energy as the difference of two total energies (ΔSCF), without and with a whole core hole. Its electron leaves the cell, the valence electrons relax, and the atoms and the other core electrons are held. The hole has no spin, and there is no spin–orbit coupling. Such an energy holds a constant of the PAW file, so only its shift is given, from a reference in the same supercell. Our own code aligns each cell with the perfect one by its far atoms' core levels, and takes out the potential of a charged defect's images, as Kumagai and Oba's point charges (Phys. Rev. B 89, 195205) in the crystal's calculated static permittivity. Bader charges are from critic2, with the smooth valence density summed in the whole density's basins, so they can differ from all-electron ones. The warm-ups start from neutral atoms' density, which in a charged cell draws a harmless warning from VASP's mixer (BRMIX).", "definitions": "A positive shift is to a higher binding energy. It's that between two peaks of one sample, with one Fermi level, in the limit of few defects. A defect that moves the Fermi level also moves all the peaks together, which isn't counted. A charged defect's own potential is counted, with no screening by free carriers or by a nearby defect of the other sign. The initial-state part is from the Kohn–Sham core level in the ground state, and the screening part is the rest, which is negative where the electrons screen the hole better than at the reference. The final state is the one that an SCF with a closed shell reached, and there are no satellites, widths or intensities. Few atoms lie beside a dilute defect, so a shift doesn't show that its peak could be seen. A small v is a vacancy.", "lab_check": "This method missed its lab check, whose mark was a mean miss of 25%. On 36 shifts of a host's atom with one or two known bonds changed, r²SCAN's mean miss was 0.63 eV, or 56% of the measured shifts' mean size (59% in HSE06 and 52% in PBEsol). Of the 34 that were measured at 0.3 eV or more, it gave 33 the right sign and 1 almost no shift, but it gave the smaller shift of Si–H in silicon the wrong sign. All are lines of O, C, Si, Ge or As, so no metal's line was checked, and none was measured at a lone defect in a bulk crystal. They are of the same bond at a surface, at an interface or in a film, where its strain, screening and charge differ. Our shift was too large in 13 of the 14 where our defect was charged (mostly O–H), and too small in 15 of the 22 where it was neutral. On 6 shifts between two forms of a guest, mostly in heavily doped or implanted samples, r²SCAN's mean miss was 2.55 eV (89%), with every sign right. Most of that miss is from two shifts in SiO₂ between forms of opposite charge, which it made about 2.5 times too large.", "known_error": "In our tests in r²SCAN, a cell about twice as large moved 35 shifts at 16 charged defects by a mean 0.02 eV (1.5% of their mean size) and at most 0.08, and 12 shifts at 6 neutral ones by a mean 0.04 eV (6%) and at most 0.15, at a deep defect in silicon. A cutoff of 600 eV with harder PAW files for the light elements moved 20 shifts by a mean 0.01 eV (0.7%). Like atoms' core levels in the perfect cells differ by up to 0.04 eV, and mostly by under 0.01, so a shift of under 0.1 eV means little. Searching 61 defects again, with three times the random moves, found a lower state at 7 of their 183 stable charges (4%).", "notes": ["For Be 1s, r²SCAN's initial-state shifts are rough, and so are its screening parts. The whole shifts aren't affected.", "In our tests on a few gas molecules, the frozen core of this PAW file for Al put two Al 2p shifts a mean 0.15 eV (12%) off all-electron ΔSCF's in PySCF."], "lines": [{"line": "C 1s", "atom": "C1", "which": "the defect's own C", "neighbours_in_r²SCAN": "3 Al at 1.93 Å", "Bader_charge_in_r²SCAN_e": -1.81, "against": "the line of C_N(-1) in the same crystal", "no_value": {"r²SCAN": "With the core hole, the far atoms feel about half of the usual charge or less, by a rough test of ours. So unless a filled defect level is only polarised, the valence band may have given the defect much of an electron, leaving a hole spread over the cell, whose energy this cell can't give."}}, {"line": "Be 1s", "atom": "Be2", "which": "the defect's own Be", "neighbours_in_r²SCAN": "3 N at 1.72 Å", "Bader_charge_in_r²SCAN_e": 1.68, "against": "the line of Be_Al(-1) in the same crystal", "shift_eV": {"r²SCAN": 0.92, "HSE06": 0.96, "PBEsol": 0.87}, "agreement_between_methods": "The three methods agree on the sign. They span 0.09 eV, or 10% of their mean size.", "alignment_and_images_included_in_r²SCAN_eV": 0.41, "reference_sites_in_r²SCAN": [{"neighbours": "4 N at 1.83 to 1.84 Å", "Bader_charge_e": 1.7}]}, {"line": "Al 2p", "atom": "Al6", "which": "the Al whose bonds the defect changes most, or one of several such, which is on or near a site of its own, 1.9 Å from the nearest part of the defect", "neighbours_in_r²SCAN": "3 N at 1.87 to 1.92 Å and 1 C at 1.93 Å", "Bader_charge_in_r²SCAN_e": 2.37, "against": "the line of Al in the perfect crystal", "shift_eV": {"r²SCAN": -0.47, "HSE06": -0.38, "PBEsol": -0.5}, "agreement_between_methods": "The three methods agree on the sign. They span 0.12 eV, or 27% of their mean size.", "parts_in_r²SCAN_eV": {"initial_state": -0.35, "screening": -0.12}, "alignment_and_images_included_in_r²SCAN_eV": -0.06, "reference_sites_in_r²SCAN": [{"neighbours": "4 N at 1.89 to 1.90 Å", "Bader_charge_e": 2.4}]}], "structure_in_r²SCAN": {"shape": "One C lies on a 4-fold site of N, with 3 Al at 1.93 Å. One Be lies 0.45 Å from a 4-fold site of Al, with 3 N at 1.72 Å. Those two atoms are 2.63 Å apart.", "largest_force_eV_per_Å": 0.02, "triplet_above_the_closed_shell_at_this_structure_and_k_point_eV": 0.42, "nearest_and_most_shifted_atoms": {"columns": "atom, x, y and z (Å from the defect's middle), Bader charge (e), and initial-state shift (eV; Al 2p, Be 1s, C 1s and N 1s) from its own site in the perfect crystal, or for one of the defect's own atoms from its reference", "rows": ["C1 0.000 0.001 1.314 -1.81 +3.63", "Be2 0.000 -0.001 -1.313 +1.68 +0.67", "N3 1.487 -0.858 -1.436 -2.39 +0.00", "N4 -1.487 -0.858 -1.436 -2.39 +0.00", "N5 0.000 1.715 -1.435 -2.38 +0.00", "Al6 1.648 -0.952 1.626 +2.37 -0.35", "Al7 -1.648 -0.952 1.628 +2.37 -0.35", "Al8 0.000 1.905 1.629 +2.37 -0.35", "N9 0.000 -0.001 -3.941 -2.40 +0.03", "Al10 -1.553 -0.897 -3.347 +2.40 +0.04", "Al11 0.000 1.792 -3.347 +2.40 +0.04", "Al12 1.552 -0.898 -3.347 +2.40 +0.04", "Al13 0.000 0.001 4.115 +2.40 +0.15", "N14 1.562 -0.902 3.540 -2.34 +0.23", "N15 -1.563 -0.902 3.542 -2.35 +0.22", "N16 0.000 1.807 3.542 -2.35 +0.22", "N17 3.144 -0.004 1.032 -2.40 -0.08"]}, "references": {"Be_Al(-1)": "One Be lies on a 4-fold site of Al, with 4 N at 1.83 to 1.84 Å.", "C_N(-1)": "One C lies on a 4-fold site of N, with 4 Al at 1.89 to 1.91 Å."}, "primitive_cell_Å": ["3.1071 0.0000 0.0000", "-1.5536 2.6908 0.0000", "0.0000 0.0000 4.9789"], "supercell_matrix": [[-4, 0, 0], [1, -2, 2], [2, 5, 0]], "nearest_image_Å": 12.4}, "run_times": ["r²SCAN relaxation in VASP, with core levels and a triplet's single point, 3 runs (160 atoms): 406 to 630 s each on 16 vCPUs (AMD EPYC, Intel Xeon).", "r²SCAN relaxation of the perfect cell in VASP, with core levels (160 atoms): 205 s on 16 vCPUs (AMD EPYC).", "r²SCAN single point in VASP, and its Bader charges in critic2, 4 runs (160 atoms): 226 to 406 s each on 16 vCPUs (AMD EPYC).", "r²SCAN single points without a core hole and with each, in VASP, from a semilocal warm-up, 5 runs (160 atoms): 252 to 712 s each on 16 vCPUs (AMD EPYC).", "HSE06 single point without a core hole, in VASP, from a semilocal warm-up, 3 runs (160 atoms): 310 to 627 s each on 16 vCPUs (AMD EPYC, Intel Xeon).", "HSE06 single point with a core hole, in VASP, from a semilocal warm-up, 5 runs (160 atoms): 383 to 460 s each on 16 vCPUs (AMD EPYC, Intel Xeon).", "PBEsol single points without a core hole and with each, in VASP, from a semilocal warm-up, 4 runs (160 atoms): 89 to 396 s each on 16 vCPUs (AMD EPYC, Intel Xeon).", "PBEsol single point without a core hole, in VASP, from a semilocal warm-up (160 atoms): 59 s on 16 vCPUs (Intel Xeon)."]}